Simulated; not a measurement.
{"reaction": "[GeI2]2 → 2 GeI2", "what": "Splitting the dimer of germanium diiodide, in the gas", "about": "Each species is calculated as one uncharged molecule in vacuum, in its lowest form found, whatever its form in a real solid, liquid or vapour. Molecules are chosen to fill series, and some have never been made.", "series": ["Splitting the dimer of MI2, in the gas", "Splitting the dimer of GeZ2, in the gas"], "method": {"program": "Our DFT code, in Gaussian basis sets, with all electrons and scalar relativity (X2C).", "structures": "Shapes, conformers and spins were searched with the learned potential OrbMol-v2. The lowest few of each spin were then relaxed in PBE0-D3(BJ), which also gave the harmonic vibrations. That used x2c-TZVPPall on C and H, and the energies' basis on other atoms.", "energies": "Single points on those structures, each with a search for lower electronic states, in x2c-TZVPPall (quadruple zeta from K on) with added diffuse functions, and with no counterpoise correction. Open shells are unrestricted, and so is a singlet where that lowers it. Each species has the spin that is lowest in ωB97M-V, which is the main method. ωB97M(2) is a double hybrid.", "CCSD(T)": "On restricted Hartree–Fock orbitals, in x2c-TZVPPall, plus MP2's change on going to x2c-QZVPPall with added diffuse functions. Hf to Hg instead have cc-pwCVTZ-PP and cc-pwCVQZ-PP, with core potentials. The valence is correlated, with any shells just under it, and the rest is frozen. It isn't extrapolated to a complete basis.", "ωB97M-V in PySCF": "A repeat in a second code, PySCF, on the same structures, in def2-TZVPPD, which has core potentials beyond Kr and otherwise no relativity.", "thermal_terms": "An ideal gas at 1 bar, of rigid rotors with PBE0-D3(BJ)'s unscaled harmonic vibrations. The entropy of modes under about 100 cm⁻¹ is damped by Grimme's formula. Only one conformer counts, so entropies and free energies of floppy molecules are rough. All the methods share these terms, and the spin–orbit shift.", "charges_and_bond_orders": "Intrinsic charges and spin populations come from our DFT code's own form of intrinsic atomic orbitals, and bond orders are Wiberg–Mayer indices in similar orbitals.", "spin_orbit_coupling": "Its shift is that of self-consistent two-component PBE0, in a triple-zeta basis with spin–orbit core potentials on heavy atoms. A light degenerate radical has its first-order lowering instead, and a free F, Cl or Br atom has its hydride's shift plus that lowering (an atom's from our DFT code's built-in PBE atom)."}, "check_against_measurements": "This reaction counts as unchecked, as the check had too few cases like it. On 20 measured enthalpies of splitting dimers (halides of Li, Na, K, Al, Ga, In, Sn and Fe, and Al2Me6), ωB97M-V is off by a mean of 5 kJ/mol (3.1%), and passes the marks that were set beforehand.", "check_of_the_search": "Of 139 random reactions that were searched again, with 2.5 times the effort and other random starts, 0 of 263 species and 2 of 32 saddles came out over 4 kJ/mol lower. The largest fall in a barrier was 41 kJ/mol (13%). The reaction enthalpies moved by a mean of 0.1 kJ/mol (0.04%). That leaves out 1 whose repeat hadn't ended.", "products_less_reactants": {"enthalpy_at_298_K_kJ_per_mol": {"ωB97M-V": 88.5, "PBE0-D3(BJ)": 100.9, "r²SCAN-D4": 88.2, "ωB97M(2)": 89.8, "CCSD(T)": 89.4, "ωB97M-V in PySCF": 85.6}, "agreement": "The 6 values agree on its sign. They span 15 kJ/mol, or 17% of ωB97M-V's.", "its_parts_kJ_per_mol": {"ωB97M-V electronic energy": 96.4, "spin–orbit shift": -3.0, "PBE0-D3(BJ) zero-point energy": -2.0, "heating to 298 K": -3.0}, "PBE0-D3(BJ)_entropy_at_298_K_J_per_mol_K": 178, "ωB97M-V_Gibbs_energy_at_1_bar_kJ_per_mol": {"298 K": 36, "500 K": -4, "700 K": -43}, "D3(BJ)_dispersion's_part_of_PBE0's_value_kJ_per_mol": 23.6}, "ceilings_on_the_rate": {"method": "A rough ceiling, as no path was searched: the equilibrium constant, times the rate at which the two products would rejoin if every collision of hard spheres 5 Å across did so, and at most kT/h. A barrier to rejoining, a change of spin or the need to line up makes the real rate lower, perhaps by powers of ten. It's the forward rate alone, in the high-pressure limit, so a small molecule at a reactor's pressure can be far slower, and a surface far faster. The rates aren't checked against measurements, and an error of 10 kJ/mol changes one 8-fold at 300 °C. The methods share their entropies, whose error can be tenfold too, and isn't in the spread.", "200 °C": {"log10_of_the_rate_per_s": {"ωB97M-V": 9.0, "PBE0-D3(BJ)": 7.7, "r²SCAN-D4": 9.1, "ωB97M(2)": 8.9, "CCSD(T)": 8.9}, "spread_across_methods_in_powers_of_ten": 1.4, "in_ωB97M-V": {"set_by": "the products' parting", "ΔH_kJ_per_mol": 86, "log10_of_the_prefactor_of_exp(−ΔH/RT)_per_s": 18.5}}, "300 °C": {"log10_of_the_rate_per_s": {"ωB97M-V": 10.8, "PBE0-D3(BJ)": 9.7, "r²SCAN-D4": 10.8, "ωB97M(2)": 10.7, "CCSD(T)": 10.7}, "spread_across_methods_in_powers_of_ten": 1.2, "in_ωB97M-V": {"set_by": "the products' parting", "ΔH_kJ_per_mol": 84, "log10_of_the_prefactor_of_exp(−ΔH/RT)_per_s": 18.4}}, "400 °C": {"log10_of_the_rate_per_s": {"ωB97M-V": 12.0, "PBE0-D3(BJ)": 11.1, "r²SCAN-D4": 12.1, "ωB97M(2)": 11.9, "CCSD(T)": 12.0}, "spread_across_methods_in_powers_of_ten": 1.0, "in_ωB97M-V": {"set_by": "the products' parting", "ΔH_kJ_per_mol": 82, "log10_of_the_prefactor_of_exp(−ΔH/RT)_per_s": 18.4}}}, "species": [{"species": "[GeI2]2", "name": "germanium diiodide dimer", "formula": "Ge2I4", "spin": "singlet", "starts_relaxed": {"by the learned potential": 48, "by DFT, until clearly higher": 6}, "in_PBE0-D3(BJ)": {"bonds_to_the_centre": [{"ligand": "I", "count": 2, "binds": "bridging", "distances_Å": {"Ge–I": [2.784, 2.807]}, "sum_of_those_bonds'_orders": 1.34, "ligand's_intrinsic_charge_e": -0.05}, {"ligand": "I", "count": 1, "distances_Å": {"Ge–I": 2.596}, "bond_order": 1.03, "relaxed_force_constant_N_per_m": 120, "ligand's_intrinsic_charge_e": -0.18}, {"ligand": "I", "count": 1, "distances_Å": {"Ge–I": 2.58}, "bond_order": 1.07, "relaxed_force_constant_N_per_m": 130, "ligand's_intrinsic_charge_e": -0.19}], "angles_degrees": {"I–Ge–I": [90, 97]}, "distance_between_the_centres_Å": 3.548, "bond_order_between_the_centres": 0.05, "centre's_charge_e": {"intrinsic": 0.23, "Bader": 0.77}, "dipole_moment_D": 1.59, "highest_filled_level_eV": -7.06, "orbital_gap_eV": 4.43, "zero_point_energy_kJ_per_mol": 8.4, "entropy_at_298_K_J_per_mol_K": 487, "strongest_harmonic_infrared_bands_[cm⁻¹,km/mol]": [[160, 46], [172, 24], [180, 7], [215, 20], [224, 56]], "atoms_Å": "Ge 0.000 0.000 0.000; I 1.334 -2.434 -0.210; I 0.829 1.003 -2.247; Ge -0.326 -2.526 -2.471; I -2.310 -1.191 -0.997; I -1.203 -4.941 -2.236"}}, {"species": "GeI2", "name": "germanium diiodide", "formula": "GeI2", "spin": "singlet", "spins_tried": ["singlet", "triplet"], "starts_relaxed": {"by the learned potential": 14, "by DFT, until clearly higher": 6}, "in_PBE0-D3(BJ)": {"bonds_to_the_centre": [{"ligand": "I", "count": 2, "distances_Å": {"Ge–I": 2.554}, "bond_order": 1.19, "relaxed_force_constant_N_per_m": 145, "ligand's_intrinsic_charge_e": -0.14}], "angles_degrees": {"I–Ge–I": [102]}, "centre's_charge_e": {"intrinsic": 0.28, "Bader": 0.77}, "dipole_moment_D": 1.55, "highest_filled_level_eV": -7.33, "orbital_gap_eV": 4.0, "zero_point_energy_kJ_per_mol": 3.2, "entropy_at_298_K_J_per_mol_K": 332, "strongest_harmonic_infrared_bands_[cm⁻¹,km/mol]": [[232, 80]], "atoms_Å": "Ge 0.000 0.000 0.000; I -2.335 -0.935 0.442; I 1.006 -1.765 -1.548"}}], "notes_on_the_results": {"remarks": ["The dimer is bridged by 2 I."]}, "run_times": ["search over shapes, conformers and spins, with the learned potential OrbMol-v2, 2 runs (3 to 6 atoms): 13 to 40 s each on 4 vCPUs (AMD EPYC).", "PBE0-D3(BJ) relaxations and vibrations, in our DFT code (6 atoms): 1,185 s on 8 vCPUs (AMD EPYC).", "single points in four functionals, with PBE0's charges and bond orders, in our DFT code (6 atoms): 172 s on 8 vCPUs (AMD EPYC).", "PBE0-D3(BJ) relaxations and vibrations, in our DFT code (3 atoms): 540 s on 4 vCPUs (AMD EPYC).", "single points in four functionals, with PBE0's charges and bond orders, in our DFT code (3 atoms): 121 s on 4 vCPUs (AMD EPYC).", "PBE0 single points without and with spin–orbit coupling, in our DFT code (6 atoms): 20 s on 8 vCPUs (AMD EPYC).", "CCSD(T) in a triple-zeta basis, and MP2 in a quadruple-zeta one, in our DFT code (6 atoms): 261 s on 16 vCPUs (AMD EPYC).", "PBE0 single points without and with spin–orbit coupling, in our DFT code (3 atoms): 19 s on 4 vCPUs (AMD EPYC).", "CCSD(T) in a triple-zeta basis, and MP2 in a quadruple-zeta one, in our DFT code (3 atoms): 15 s on 8 vCPUs (AMD EPYC)."]}